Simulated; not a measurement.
{"formula": "RbLi2TeCl", "space_group": "I4mm", "property": "relaxed structure and formation energy", "method": {"name": "r²SCAN+rVV10", "program": "dft"}, "notes": ["A learned potential took the relaxation's first steps, and DFT finished it. No distortion of lower symmetry was looked for, except any that an order of spins or orbitals brings, so the crystal may be unstable against one.", "The values with spin–orbit coupling rest on a further run, with no atom moved. All the others leave it out.", "The hull is built from a list of measured and predicted phases of these elements, in the same method. Most of those were relaxed by a learned potential and then loosely by DFT, which in a few left the potential's cell as it was.", "The formation energy is relative to bcc Rb, bcc Li, trigonal Te and Cl₂ molecules.", "Our list of phases has no other structure of this formula, so none was compared.", "The gap in r²SCAN+rVV10 is typically 20 to 30% too narrow, by our tests."], "values": {"formation_energy_eV_per_atom": -1.551, "energy_above_hull_meV_per_atom": 68, "cohesive_energy_eV_per_atom": 3.13, "band_gap_eV": 2.64, "gap_is_direct": false, "least_direct_gap_eV": 2.8, "density_g_per_cm3": 3.22, "volume_Å3_per_atom": 27.1, "magnetic_order": "none", "formation_energy_with_spin_orbit_eV_per_atom": -1.548, "band_gap_with_spin_orbit_eV": 2.55, "least_direct_gap_with_spin_orbit_eV": 2.58, "dimensions_of_bonding": 3, "is_polar": true, "nearest_neighbours_Å": {"Li–Cl": 2.57, "Li–Te": 2.66, "Rb–Te": 3.69}, "neighbours": {"Rb": "4 Te at 3.69 Å and 4 Cl at 3.82 Å [RbTe₄Cl₄ cube]", "Li": "2 Cl at 2.57 Å and 2 Te at 2.66 Å [LiCl₂Te₂ tetrahedron, angles 106 to 120°]", "Te": "4 Li at 2.66 Å and 4 Rb at 3.69 Å", "Cl": "4 Li at 2.57 Å and 4 Rb at 3.82 Å"}, "shortest_distances_of_other_pairs_Å": {"Li–Li": 3.15}, "lowest_mixture_of_other_formulas": [{"formula": "Li2Te", "space_group": "Fm-3m", "share_of_atoms": 0.6, "formation_energy_eV_per_atom": -1.178, "structure_is_from": "the Materials Project"}, {"formula": "RbCl", "space_group": "Pm-3m", "share_of_atoms": 0.4, "formation_energy_eV_per_atom": -2.282, "structure_is_from": "the Materials Project"}], "energy_above_that_mixture_meV_per_atom": 68}, "structure": {"cell": {"a": 4.45, "c": 13.688}, "sites": [["Rb", "2a", 0, 0, 0], ["Li", "4b", 0, 0.5, 0.2484], ["Te", "2a", 0, 0, 0.6412], ["Cl", "2a", 0, 0, 0.3423]], "relaxed_in": "r²SCAN+rVV10", "before_relaxation": {"source": "a calculated one from the Alexandria database", "space_group": "I4mm", "cell": {"a": 4.529, "c": 14.271}, "sites": [["Rb", "2a", 0, 0, 0], ["Li", "4b", 0, 0.5, 0.2357], ["Te", "2a", 0, 0, 0.6311], ["Cl", "2a", 0, 0, 0.3235]]}}, "notes_on_the_results": {"notes": ["Through its 2 Te and 2 Cl, Li shares edges with 4 Li, and corners with 4 Li (Li–Te/Cl–Li 113 to 120°). That count leaves out Rb.", "The RbCl in the mixture lies 5 meV per atom below its usual form, which is in space group Fm-3m (COD 9009736).", "No moments survive from a start with parallel spins.", "The band gap is indirect, from a point near k = (0.55, 0, 0) to Γ. The least direct gap lies at Γ. Here k is in the reciprocal axes of the conventional cell."], "on_the_method": {"known_error": "On compounds with a large volume per atom in our tests, it missed measured formation enthalpies by 0.06 eV per atom and volumes by 1.7% on average. Its competing phases and elements may have used any of our builds. Put on one zero, their energies agreed within 0.13 meV per atom in nine of ten, but about one magnetic run in fifty ended in another state."}}, "run_times": {"relaxation_and_ground_state": ["The learned potential PET-MAD, first guess at the structure, which DFT may not use (5 atoms): 13 s on 4 vCPUs (AMD EPYC).", "r²SCAN+rVV10 single point, 2 runs (5 atoms, 75 k-points): 6 s (spin-polarised) and 6 s on 4 vCPUs (Intel Xeon).", "r²SCAN+rVV10 relaxation, 2 runs (5 atoms): 13 s (288 k-points, 4 steps) and 16 s (75 k-points, 7 steps) on 4 vCPUs (Intel Xeon).", "r²SCAN+rVV10 single point with band energies, 3 runs (5 atoms, 75 k-points): from 6 s (bands at 16 k-points) to 8 s (bands at 54 k-points) on 4 vCPUs (Intel Xeon), summing to 21 s.", "r²SCAN+rVV10+SOC single point with band energies (5 atoms, 75 k-points, bands at 10 k-points): 12 s on 4 vCPUs (Intel Xeon).", "Together these used 5.8 vCPU-minutes."]}}